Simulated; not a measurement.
{"fragment": "BH", "formula": "BH", "face": "Rh(211)", "about": "Part of a network of reactions for the thermal atomic layer deposition of Rh on itself. The slab was cut from the crystal at rev-vdW-DF2's lattice (a = 3.811 Å), and is 8.4 Å thick, with its lowest 50% of atoms held. It has (111) terraces three atoms wide, between (100) steps. In rev-vdW-DF2's tests of this slab with Cl, CO and an adatom, a finer k-mesh than the energies' moved an energy of adsorption by up to 0.02 eV (1.3%), a wider cell (where the site was the same) by 0.006 eV (0.4%), and more held layers by 0.03 eV (1.7%), where the percentages are of those energies' mean size. The clean slab has no moment in rev-vdW-DF2, but r²SCAN+rVV10 has a magnetic state that is 2 meV an atom lower, which isn't used.", "method": "Plane-wave PAW DFT. rev-vdW-DF2 made the structures and vibrations, from starts that learned potentials proposed, and r²SCAN+rVV10, optB88-vdW and RPBE are single points on those structures. optB88-vdW is close kin to rev-vdW-DF2, so their agreement shows little, and RPBE has no dispersion, so it binds large fragments too weakly. A star marks what is adsorbed. Each fragment is alone in its cell on a clean face, where a film that grows is crowded and rough. Energies are electronic, with no zero-point energy unless they say so. The slab is Rh72, with its lowest 36 atoms held, in a cell of 1.07 nm² by 22.5 Å, with a dipole correction. Its k-mesh is 2×2 shifted for structures and 3×3 for energies, which are extrapolated from a Gaussian smearing of 0.2 eV. Each energy had a search for lower electronic states. rev-vdW-DF2's also tested for a magnet, and the other methods have spin only where it found one. Free molecules and solids were relaxed in rev-vdW-DF2 too, in cells and meshes of their own, and each method has one cutoff for them and the slab. Atoms count as bonded within 1.22 times the sum of their covalent radii plus 0.1 Å, and hollows of different stacking aren't told apart. Wavenumbers are with the slab held still, so by the reduced mass the stretch of a bond to one of its atoms is too low, by up to about half where that atom is much the lighter.", "search": "The learned potential PET-MAD relaxed 32 starts, which were made by docking it at random sites. It then tried 16 changes to the lowest. Another learned potential relaxed 48 more starts. DFT relaxed 4 of the proposed structures.", "known_errors": ["Against 9 binding energies of H, O and small molecules on Ru, Rh and Ir, derived from measurements, the mean absolute error was 0.33 eV (29% of the mean size) in rev-vdW-DF2, 0.49 (43%) in r²SCAN+rVV10, 0.33 (29%) in optB88-vdW and 0.29 (25%) in RPBE. In rev-vdW-DF2, all of them were too strong. RPBE's error is mostly that of NH₃ and two alkanes, which it binds too weakly or not at all. In rev-vdW-DF2, 7 differences between them of over 0.2 eV (0.61 on average) were 25% off, and 100% had the right sign. So rev-vdW-DF2 missed our pass mark (0.2 eV and 25%, with differences under 50% off and 85% right in sign). Trends between faces are barely tested. No measured case had a halogen, a precursor or a large ligand, or was on Mo or a compound.", "A random 75 early fragments were searched again, about three times as hard and from another seed. In rev-vdW-DF2 that found a state over 0.1 eV lower (3% of a mean formation energy) in 6 of them, by at most 0.8 eV. The larger ones among them had had about 50 to 65 starts on PET-MAD, where later ones have 112."], "first_starts_that_became_something_else_on_PET-MAD": {"B* + H*": 3}, "formation_energy_eV": {"reaction": "BH3(g) → BH* + H2(g)", "rev-vdW-DF2": -2.41, "r²SCAN+rVV10": -2.7, "optB88-vdW": -2.13, "RPBE": -1.98, "range": "0.72 eV, 31% of their mean size (0.57 eV without RPBE)", "signs": "agree"}, "in_rev-vdW-DF2": {"bonded": "B to 5 Rh; H to 2 Rh", "bonds_to_the_slab_Å": {"B1–Rh(s)": [2.03, 2.03, 2.06, 2.06, 2.46], "H2–Rh(s)": [1.86, 1.86]}, "own_bonds_Å": {"B1–H2": 1.48}, "bader_charge_e": 0.15, "bader_charges_e": {"B1": 0.33, "H2": -0.18}, "work_function_eV": {"clean": 5.15, "with_it": 5.21}, "d_band_centre_of_the_bonded_atoms_when_clean_eV": -1.84, "largest_move_of_a_slab_atom_Å": 0.15, "wavenumbers_cm-1": "244 440 566 568 691 1308", "poses_and_their_eV_above_it_on_the_structures_mesh": [["B to 5 Rh; H to 2 Rh", 0.0], ["B to 4 Rh", 0.07], ["B to 3 Rh", 0.42]], "structure_Å": "B1 0.00 0.00 -0.18; H2 -0.48 -0.59 1.09; Rh(s) -0.87 -1.07 -2.22; Rh(s) 1.64 -0.21 -1.36; Rh(s) -0.53 1.57 -1.36; Rh(s) -2.03 -0.24 0.12; Rh(s) 0.17 -2.03 0.12"}, "run_times": ["a search for a fragment's poses with the learned potential PET-MAD (74 atoms): 128 s on 16 vCPUs (Intel Xeon).", "relaxations with a learned potential, and not DFT (74 atoms): 7 s on one shared H100.", "rev-vdW-DF2 relaxation of a slab, 5 runs (72 to 74 atoms): 34 to 196 s each on 16 vCPUs (AMD EPYC, Intel Xeon).", "rev-vdW-DF2 single point on a slab, with a search for lower electronic states, 4 runs (72 to 74 atoms): 15 to 1,066 s each on 16 vCPUs (AMD EPYC, Intel Xeon).", "r²SCAN+rVV10 single point on a slab, with a search for lower electronic states, 2 runs (72 to 74 atoms): 139 to 245 s each on 16 vCPUs (AMD EPYC, Intel Xeon).", "optB88-vdW single point on a slab, with a search for lower electronic states, 2 runs (72 to 74 atoms): 33 to 66 s each on 16 vCPUs (AMD EPYC).", "RPBE single point on a slab, with a search for lower electronic states, 2 runs (72 to 74 atoms): 38 to 47 s each on 16 vCPUs (AMD EPYC).", "rev-vdW-DF2 force constants of an adsorbate by finite differences in the DFT code (74 atoms): 210 s on 16 vCPUs (AMD EPYC)."]}